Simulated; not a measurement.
{"formula": "C2H6N4O4PRb", "space_group": "Fdd2", "property": "lattice thermal conductivity", "of": {"temperature_K": 300}, "method": {"name": "the phonons' Boltzmann equation with three-phonon, four-phonon and isotope scattering, and wave-like tunnelling between branches, on forces from r²SCAN+rVV10", "program": "The DFT code, and phono3py 4.13, with our own scripts for the force constants, the four-phonon rates and the isotopes' scattering", "known_error": "In our test of r²SCAN near 300 K on 44 crystals that are bonded in three dimensions, it lay typically 13% above single crystals' measured values and 50% above polycrystals', and one in ten was off by a factor of 2. None of those was a metal or a magnet, or held hydrogen. Our first tests had four-phonon rates from the quartic constants alone. With this record's method, on r²SCAN's or r²SCAN+rVV10's forces from the DFT code, 68 crystals' conductivities near 300 K lay a median of 12% above their measured values, and missed them by a factor of 1.3 on average. Most of those have no molecular ion."}, "notes": ["The crystal is taken as perfectly ordered, and any mixing of its elements on one kind of site, as in a solid solution, would usually lower the conductivity, and greatly if their masses differ widely.", "The conductivity is a mean over directions, for the perfect lattice as it is at 0 K, whether or not that survives to this temperature.", "The force constants were fitted to the forces in 70 randomly displaced supercells, with Born charges found by perturbation theory with r²SCAN.", "The strongest bonds set the cubic forces' share, which says little of a loosely held atom.", "The carriers' medians are weighted by the heat that each mode carries, and that of the free path needn't be the product of the other two. These medians follow whichever modes still carry the heat, so more scattering can raise them.", "Branches are counted from the lowest at each wavevector.", "The phonons' mesh has 180 wavevectors, and a listed mode's share of the heat is that of all its equivalent wavevectors together. The modes nearest Γ also stand for the longer waves that the mesh misses, so their shares, and those of the lowest frequencies, depend on the mesh.", "Tunnelling between branches is in the conductivity, and is left out of the shares of the heat and of the medians.", "Hydrogen's zero-point motion is large, and its effect on the force constants is left out. In our test, r²SCAN gave LiH 1.5 times its measured conductivity, and NaH 3 times a pressed pellet's.", "An element's sites are numbered in the order in which the structure lists them.", "Wavevectors q are in the reciprocal axes of the conventional cell.", "The remaining notes are on the crystal's structure and ground state.", "The gap in r²SCAN+rVV10 is typically 20 to 30% too narrow, by our tests."], "structure": {"cell": {"a": 10.609, "b": 12.538, "c": 11.061}, "sites": [["Rb", "8a", 0, 0, -0.0008], ["C", "16b", 0.0845, 0.1375, 0.7157], ["P", "8a", 0, 0, 0.3196], ["O", "16b", 0.0129, 0.3608, 0.2801], ["O", "16b", 0.0295, 0.1008, 0.253], ["N", "16b", 0.0984, 0.2978, 0.9512], ["N", "16b", 0.1247, 0.229, 0.6607], ["H", "16b", 0.0312, 0.2929, 0.8866], ["H", "16b", 0.0715, 0.2941, 0.6839], ["H", "16b", 0.1113, 0.4792, 0.2317]], "relaxed_in": "r²SCAN+rVV10", "starting_structure": "a calculated one from the Materials Project"}, "values": {"conductivity_W_per_m_K": 1.0, "conductivity_by_axis_W_per_m_K": {"a": 1.1, "b": 1.1, "c": 0.82}, "isotopically_pure_conductivity_W_per_m_K": 1.0, "conductivity_in_100_nm_grains_W_per_m_K": 0.92, "conductivity_by_axis_within_one_100_nm_grain_W_per_m_K": {"a": 1.0, "b": 1.0, "c": 0.73}, "frequency_below_which_heat_is_carried_in_100_nm_grains_cm-1": {"50%": 48, "90%": 131}, "percent_of_heat_by_the_lowest_three_branches_in_100_nm_grains": 70, "lattice_thermal_diffusivity_mm2_per_s": 0.54, "isochoric_heat_capacity_MJ_per_m3_K": 1.89, "heat_carriers": {"median_free_path_nm": null, "median_speed_km_per_s": 2.2, "median_lifetime_ps": null, "percent_of_heat_capacity_that_carries_half_the_heat": null}, "frequency_below_which_heat_is_carried_cm-1": {"50%": 44, "90%": 116}, "percent_of_heat_by_frequency_cm-1": {"0 to 20": 8, "20 to 40": 32, "40 to 60": 31, "60 to 80": 10, "80 to 100": 5, "100 to 120": 4, "120 to 140": 2, "140 to 160": 2, "160 to 180": 1, "180 to 200": 1, "over 200": 4}, "percent_of_heat_by_branch": {"1": 25, "2": 25, "3": 24, "4": 1, "5": 2, "6": 2, "7 to 108": 20}, "modes_that_carry_the_most_heat": [{"branch": 3, "at": "q = (1/5, 0, 0)", "equivalent_wavevectors": 2, "frequency_cm-1": 28, "speed_km_per_s": 4.3, "lifetime_ps": null, "percent_of_heat": null}, {"branch": 3, "at": "q = (0, 1/3, 0)", "equivalent_wavevectors": 2, "frequency_cm-1": 44, "speed_km_per_s": 4.0, "lifetime_ps": null, "percent_of_heat": null}, {"branch": 1, "at": "q = (1/5, 0, 0)", "equivalent_wavevectors": 2, "frequency_cm-1": 15, "speed_km_per_s": 2.4, "lifetime_ps": null, "percent_of_heat": null}, {"branch": 3, "at": "q = (1/5, 0, 1/3)", "equivalent_wavevectors": 4, "frequency_cm-1": 50, "speed_km_per_s": 3.8, "lifetime_ps": null, "percent_of_heat": null}, {"branch": 2, "at": "q = (0, 0, 1/3)", "equivalent_wavevectors": 2, "frequency_cm-1": 24, "speed_km_per_s": 2.2, "lifetime_ps": null, "percent_of_heat": null}, {"branch": 2, "at": "q = (1/5, 1/3, 0)", "equivalent_wavevectors": 4, "frequency_cm-1": 29, "speed_km_per_s": 2.6, "lifetime_ps": null, "percent_of_heat": null}, {"branch": 2, "at": "q = (1/5, 1/3, 1/3)", "equivalent_wavevectors": 8, "frequency_cm-1": 38, "speed_km_per_s": 2.1, "lifetime_ps": null, "percent_of_heat": null}, {"branch": 3, "at": "q = (1/5, 1/3, 0)", "equivalent_wavevectors": 4, "frequency_cm-1": 52, "speed_km_per_s": 3.6, "lifetime_ps": null, "percent_of_heat": null}], "heat_capacity_weighted_anharmonic_linewidth_percent_of_frequency": 3.4, "cubic_forces_at_classical_thermal_displacements_percent_of_harmonic": 14, "four_phonon_percent_of_heat_carrying_phonons_scattering": 10, "tunnelling_percent_of_conductivity": 31}, "ground_state": {"method": "r²SCAN+rVV10", "program": "dft", "energy_above_hull_meV_per_atom": 21, "magnetic_order": "none"}, "notes_on_the_results": {"notes": ["The isotopes' scattering is by Tamura's formula, with each atom's density of modes from our own sum over 9,259 wavevectors, in place of phono3py's widths.", "The four-phonon rates are our own sum of the golden rule. Beside the quartic constants, their amplitude has the cubic ones in second order, which cancel much of the quartic term where stiff bonds swing.", "Resonances, which the three-phonon rates already count, are subtracted from the four-phonon ones, and a rate that then falls below zero is set to zero.", "The conductivity along b and c may not be converged, since the mesh of phonons has no more wavevectors along b and c than the coarser one that checks it.", "In a piezoelectric crystal single modes' lifetimes are sensitive to the dynamical quadrupoles, which are left out. So the listed modes have no lifetimes or shares of the heat, and only the speed is given for the carriers.", "The conductivity would be 8% higher without four-phonon scattering, and 2% higher in the relaxation-time approximation.", "Our own correction for the longest sound waves, which phono3py's mesh samples poorly, gives 12% of the conductivity.", "The grains' walls are taken to scatter every phonon. The conductivity in grains includes 0.32 W/(m K) of tunnelling, which was calculated again with the walls' scattering added to the modes' widths. The values by axis within one grain include tunnelling.", "Tunnelling isn't calculated again for the mean values without four-phonon scattering and with one isotope of each element, but is held at 0.31 W/(m K).", "By the fitted force constants, the lowest optical mode at Γ is 66 cm⁻¹, with 48% of its kinetic energy on Rb, 20% on N (14% on N1) and 16% on O (12% on O1); and the lowest mode of the waves that double the cell, at q = (1/2, 1/2, 1/2), is 50 cm⁻¹, with 35% of its kinetic energy on Rb, 26% on O (18% on O2), 17% on N and 14% on P. A mode can be low because its atoms are heavy, so these shares needn't show which atom is held most loosely.", "A separate calculation of its harmonic spectrum, by frozen waves, found no imaginary mode at its own wavevectors."]}, "run_times": {"this_property": ["Drawing of randomly displaced supercells: 4 s on 4 vCPUs (AMD EPYC).", "r²SCAN+rVV10 single point, 74 runs: from 8 s (108 atoms, 2 k-points) to 26 s (180 atoms, 6 k-points) on 16 vCPUs (AMD EPYC), summing to 17 min.", "r²SCAN DFPT permittivity and Born charges with their ground state (36 atoms, 3×3×3 k-mesh, further k-points of its own for the field's response): 16 s on 16 vCPUs (AMD EPYC).", "phono3py and our own script, phonon Boltzmann transport with three-phonon scattering and randomly sampled four-phonon processes, after a fit of force constants to given forces (36 atoms, 180 three-phonon q-points): 35 min on 16 vCPUs (AMD EPYC).", "Together these used 14 vCPU-hours."]}}